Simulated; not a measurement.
{"formula": "C10H9ClO2", "space_group": "P-1", "property": "refractive index and optical absorption", "method": {"name": "r²SCAN+rVV10 by independent particles, moved to HSE06's gap, without excitons, local fields, phonons or spin–orbit coupling", "program": "dft", "known_error": "In our tests on three crystals of molecules or rare-gas atoms the refractive index was 6 to 9% too high, partly because their relaxed cells are denser than the measured ones."}, "notes": ["Local fields, which are strong in a molecule or a molecular ion, would lower the index most along its bonds, and can halve the birefringence, though they hardly changed a carbonate's.", "The onsets rest on HSE06's gap, which is too narrow in such crystals, and leave out excitons, which lower a real edge and so take back much of that error, or reverse it. In our two tests, that gap lay 0.3 and 0.4 eV above the measured edge of absorption.", "Coordinates of k are in the reciprocal axes of the conventional cell.", "The remaining notes are on the crystal's structure and ground state.", "In a crystal of molecules, the gap in r²SCAN+rVV10 was typically 35 to 45% narrower than by G₀W₀ in our tests."], "structure": {"cell": {"a": 7.175, "b": 7.712, "c": 8.919, "alpha": 113.67, "beta": 106.78, "gamma": 91.71}, "sites": [["C", "2i", 0.0186, 0.2609, 0.024], ["C", "2i", 0.0316, 0.6805, 0.7035], ["C", "2i", 0.0911, 0.6765, 0.8644], ["C", "2i", 0.1432, 0.2557, 0.3491], ["C", "2i", 0.1911, 0.1936, 0.0768], ["C", "2i", 0.241, 0.9009, 0.5317], ["C", "2i", 0.2591, 0.193, 0.2408], ["C", "2i", 0.4238, 0.8173, 0.5493], ["C", "2i", 0.4372, 0.6673, 0.3844], ["C", "2i", 0.4449, 0.127, 0.2896], ["H", "2i", 0.0319, 0.7374, 0.1021], ["H", "2i", 0.1222, 0.634, 0.6209], ["H", "2i", 0.1002, 0.0906, 0.6419], ["H", "2i", 0.1865, 0.2508, 0.4738], ["H", "2i", 0.2766, 0.143, -0.0102], ["H", "2i", 0.29, 0.5917, 0.2973], ["H", "2i", 0.485, 0.0265, 0.182], ["H", "2i", 0.5004, 0.7302, 0.3161], ["H", "2i", 0.4722, 0.4362, 0.5929], ["O", "2i", 0.1011, 0.8333, 0.3937], ["O", "2i", 0.234, 0.0497, 0.6697], ["Cl", "2i", 0.3102, 0.595, 0.9267]], "relaxed_in": "r²SCAN+rVV10", "starting_structure": "a measured one from the Crystallography Open Database"}, "values": {"refractive_index_at_long_wavelengths": 1.84, "electronic_permittivity": 3.44, "refractive_index_at_589_nm": 1.92, "refractive_index_at_589_nm_by_polarisation": {"at 27° from b": 1.56, "at 31° from c": 1.83, "at 42° from a": 2.37}, "birefringence_at_long_wavelengths": 0.64, "birefringence_at_589_nm": 0.817, "abbe_number": 11, "onset_of_direct_absorption_at_1_per_μm_eV": 3.56, "onset_above_band_gap_eV": 0.06, "onset_of_direct_absorption_at_10_per_μm_eV": 3.57, "direct_absorption_at_589_nm_per_μm": 0, "efficiency_of_an_ideal_solar_cell_0.5_μm_thick_by_direct_absorption_percent": 1.0}, "ground_state": {"method": "r²SCAN+rVV10", "program": "dft", "energy_above_hull_meV_per_atom": 189, "magnetic_order": "none"}, "notes_on_the_results": {"notes": ["Every transition is moved up by 0.72 eV, which makes the least direct gap 3.56 eV, as in HSE06. The band gap in HSE06 is 3.50 eV, and without phonons nothing is absorbed between the two.", "The transition across r²SCAN+rVV10's least direct gap, at the zone-boundary point k = (0.5, −0.5, 0), is allowed: its Kane energy 2|p|²/m is 2.08 eV, as a mean over polarisations.", "Some polarisation reaches 1 per μm at 3.56 eV, and at 4.75 eV all of them do, a spread of 1.19 eV. The first polarisation lies at 45° from a and the last at 10° from b, 65° apart. In between, the strongest absorption falls back to 0.00 per μm, at 4.38 eV.", "Up to 11 eV, the mean ε₂, smoothed by 0.1 eV, has 7 peaks, of which the lowest in energy and the most prominent are 6.6 at 3.9 eV, 1.6 at 5.2 eV, 3.1 at 6.1 eV and 2.2 at 6.7 eV.", "The mean indices, the absorption, its onsets and the efficiency are from n and k averaged over the three principal polarisations, whose permittivities are the eigenvalues of the complex tensor. The electronic permittivity is the mean of those eigenvalues in the static limit, and so needn't be the mean index squared.", "At photon energies where a polarisation has a negative ε₁ and an ε₂ under 0.05, it reflects light and hardly absorbs it, so its k counts as zero in the absorption, the onsets and the efficiency.", "The remaining notes are on the crystal's structure and ground state.", "Its volume ends 8% smaller and its cell's b ends 7% shorter than in the measured structure from which it began. The calculation leaves out thermal and zero-point expansion."]}, "run_times": {"this_property": ["HSE06 single point with band energies (44 atoms, 36 k-points, bands at 10 k-points): 40 s on 32 vCPUs (Intel Xeon).", "r²SCAN+rVV10 single point with independent-particle optics (44 atoms, 48 k-points, 173 bands, k·p interpolation between the k-points): 35 s on 16 vCPUs (AMD EPYC).", "r²SCAN+rVV10 single point with independent-particle optics (44 atoms, 48 k-points, 1 k-point for the optics, 62 empty bands): 20 s on 16 vCPUs (AMD EPYC).", "Together these used 36 vCPU-minutes."]}}